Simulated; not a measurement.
{"series": "N on Ge's site in different crystals", "what_changes": "the host, in order of its band gap", "about": "These values are gathered from the members' own records, and the series may have further members that aren't given here. A pair of members is compared in the methods that have both. The methods disagree on it if two put it in opposite orders, each by more than any stated margin, and it's otherwise too close to tell if one is within that margin. Signs are counted likewise. A percentage is null where the mean size is within the margin. Agreement between methods doesn't show that they're right.", "quantities": [{"quantity": "the donor level, at which it stops being positive, in eV below the conduction-band bottom", "methods_and_checks": ["Each member is one guest atom in a supercell at one k-point, corrected for the cell's size, and usually by a larger cell in r²SCAN, which in narrow gaps has four. With VASP its structures were searched for in PBEsol and relaxed in r²SCAN, with rVV10 where that is named. The hybrids HSE06 and DD-RSH-CAM, in our DFT code, start mainly from those and from each other's, and r²SCAN's levels are set against HSE06's band edges, so the three aren't independent. Spin–orbit coupling is left out. Where an element has several sites, members may be on different ones. A value that isn't settled is left out, and the members' own records have further doubts. On 104 measured levels r²SCAN was 14% of the gap off on average, which passed our mark. It missed on 3d metals on a site and in Ge. On 105 measured levels HSE06 was 13% of the gap off on average, which passed our mark. It missed on 3d metals on a site, on interstitials and in Ge. On 98 measured levels DD-RSH-CAM was 16% of the gap off on average, which passed our mark. It missed on 3d metals on a site, on interstitials, in Ge, on single acceptors, on interstitial hydrogen and on 3d metals. The tests of the method as it's run here weren't blind: the calculation, and our rules for which values count, were refined after results on those cases had been seen, though nothing was fitted to them. In earlier blind tests against measurement, all three passed our mark on hydrogen and missed it on single donors, and r²SCAN passed it on 3d metals and missed it on single acceptors. A level in the gap is never negative, so the tally of signs says nothing here."], "members": [{"member": "Ge (Fd-3m)", "note": "It is (+1/−1) in each method. It was also given starting structures that our other runs suggested, which other members may have lacked.", "r²SCAN": 0.48, "HSE06": 0.41, "DD-RSH-CAM": 0.49}, {"member": "GeSi3 (P-4m2)", "r²SCAN": 0.69, "HSE06": 0.61, "DD-RSH-CAM": 0.6}, {"member": "GeSi (F-43m)", "note": "None was found in r²SCAN.", "HSE06": 1.02, "DD-RSH-CAM": 1.0}], "agreement": {"margin": 0.05, "all methods": {"on_each_member's_sign": {"agree": 3, "disagree": 0}, "on_each_pair's_order": {"agree": 3, "disagree": 0}}, "DD-RSH-CAM against HSE06": {"on_each_member's_sign": {"agree": 3, "disagree": 0}, "on_each_pair's_order": {"agree": 3, "disagree": 0}, "mean_difference": 0.0167, "mean_absolute_difference_as_percent_of_the_mean_size": 5.4, "mean_absolute_difference_in_changes_between_members_as_percent_of_their_mean_size": 16.4}, "r²SCAN against HSE06": {"on_each_member's_sign": {"agree": 2, "disagree": 0}, "on_each_pair's_order": {"agree": 1, "disagree": 0}, "mean_difference": 0.075, "mean_absolute_difference_as_percent_of_the_mean_size": 14.7, "mean_absolute_difference_in_changes_between_members_as_percent_of_their_mean_size": 5.0}}}, {"quantity": "the acceptor level, at which it turns negative, in eV above the valence-band top", "methods_and_checks": ["Each member is one guest atom in a supercell at one k-point, corrected for the cell's size, and usually by a larger cell in r²SCAN, which in narrow gaps has four. With VASP its structures were searched for in PBEsol and relaxed in r²SCAN, with rVV10 where that is named. The hybrids HSE06 and DD-RSH-CAM, in our DFT code, start mainly from those and from each other's, and r²SCAN's levels are set against HSE06's band edges, so the three aren't independent. Spin–orbit coupling is left out. Where an element has several sites, members may be on different ones. A value that isn't settled is left out, and the members' own records have further doubts. On 104 measured levels r²SCAN was 14% of the gap off on average, which passed our mark. It missed on 3d metals on a site and in Ge. On 105 measured levels HSE06 was 13% of the gap off on average, which passed our mark. It missed on 3d metals on a site, on interstitials and in Ge. On 98 measured levels DD-RSH-CAM was 16% of the gap off on average, which passed our mark. It missed on 3d metals on a site, on interstitials, in Ge, on single acceptors, on interstitial hydrogen and on 3d metals. The tests of the method as it's run here weren't blind: the calculation, and our rules for which values count, were refined after results on those cases had been seen, though nothing was fitted to them. In earlier blind tests against measurement, all three passed our mark on hydrogen and missed it on single donors, and r²SCAN passed it on 3d metals and missed it on single acceptors. A level in the gap is never negative, so the tally of signs says nothing here."], "members": [{"member": "Ge (Fd-3m)", "note": "It is (+1/−1) in each method. It was also given starting structures that our other runs suggested, which other members may have lacked.", "r²SCAN": 0.28, "HSE06": 0.35, "DD-RSH-CAM": 0.22}, {"member": "GeSi3 (P-4m2)", "r²SCAN": 0.82, "HSE06": 0.78, "DD-RSH-CAM": 0.69}, {"member": "GeSi (F-43m)", "r²SCAN": 0.83, "HSE06": 0.8, "DD-RSH-CAM": 0.65}], "agreement": {"margin": 0.05, "all methods": {"on_each_member's_sign": {"agree": 3, "disagree": 0}, "on_each_pair's_order": {"agree": 2, "disagree": 0, "too_close_to_tell": 1}}, "HSE06 against r²SCAN": {"on_each_member's_sign": {"agree": 3, "disagree": 0}, "on_each_pair's_order": {"agree": 2, "disagree": 0, "too_close_to_tell": 1}, "mean_difference": 0.0, "mean_absolute_difference_as_percent_of_the_mean_size": 7.3, "mean_absolute_difference_in_changes_between_members_as_percent_of_their_mean_size": 20.0}, "DD-RSH-CAM against r²SCAN": {"on_each_member's_sign": {"agree": 3, "disagree": 0}, "on_each_pair's_order": {"agree": 2, "disagree": 0, "too_close_to_tell": 1}, "mean_difference": -0.123, "mean_absolute_difference_as_percent_of_the_mean_size": 19.2, "mean_absolute_difference_in_changes_between_members_as_percent_of_their_mean_size": 21.8}}}, {"quantity": "formation energy from the elements at 0 K, with the Fermi level in mid-gap, in eV", "methods_and_checks": ["The guest comes from its element at 0 K, and any atom that it replaces returns to its own, so no compound limits their chemical potentials. The Fermi level is in the middle of HSE06's gap, and each method has its own lowest charge there. The elements have r²SCAN's structures and magnetic orders in each method, but for weak moments and moves worth under 0.05 eV, and any change that r²SCAN found in a larger supercell is added in each. Unless it's noted otherwise, the r²SCAN and rev-vdW-DF2 values are VASP's, shifted by our DFT code's difference from it on single points in r²SCAN. The HSE06 value comes from the same code and supercells as its levels, with no dispersion forces. The rev-vdW-DF2 value comes from single points in VASP on r²SCAN's structures and spins, at each charge within 0.5 eV of the lowest in r²SCAN. HSE06's and rev-vdW-DF2's formation energies haven't been checked against measurements."], "members": [{"member": "Ge (Fd-3m)", "note": "It was also given starting structures that our other runs suggested, which other members may have lacked.", "r²SCAN": 2.69, "HSE06": 3.03, "rev-vdW-DF2": 1.77}, {"member": "GeSi3 (P-4m2)", "note": "The charge in mid-gap is 0 in r²SCAN, 0 in HSE06, +1 in rev-vdW-DF2.", "r²SCAN": 1.5, "HSE06": 1.76, "rev-vdW-DF2": 1.11}, {"member": "GeSi (F-43m)", "note": "The charge in mid-gap is 0 in r²SCAN, 0 in HSE06, −1 in rev-vdW-DF2.", "r²SCAN": 1.69, "HSE06": 1.97, "rev-vdW-DF2": 1.2}], "agreement": {"margin": 0.1, "all methods": {"on_each_member's_sign": {"agree": 3, "disagree": 0}, "on_each_pair's_order": {"agree": 2, "disagree": 0, "too_close_to_tell": 1}}, "HSE06 against r²SCAN": {"on_each_member's_sign": {"agree": 3, "disagree": 0}, "on_each_pair's_order": {"agree": 3, "disagree": 0}, "mean_difference": 0.293, "mean_absolute_difference_as_percent_of_the_mean_size": 15.0, "mean_absolute_difference_in_changes_between_members_as_percent_of_their_mean_size": 6.7}, "rev-vdW-DF2 against r²SCAN": {"on_each_member's_sign": {"agree": 3, "disagree": 0}, "on_each_pair's_order": {"agree": 2, "disagree": 0, "too_close_to_tell": 1}, "mean_difference": -0.6, "mean_absolute_difference_as_percent_of_the_mean_size": 30.6, "mean_absolute_difference_in_changes_between_members_as_percent_of_their_mean_size": 44.5}}}]}